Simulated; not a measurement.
{"formula": "InTe", "space_group": "Pm-3m", "property": "plasma frequency and Fermi velocity", "method": {"name": "r²SCAN+rVV10", "program": "The DFT code and BoltzTraP2 26.3.1", "known_error": "In our tests on 28 metals, its plasma frequencies missed the measured ones by 13% in the median and were mostly too high, most of all in the magnets Fe and FeSn, at 1.7 and 2.6 times the measured."}, "notes": ["BoltzTraP2 interpolated the bands from 819 irreducible k-points. The sums over the Fermi surface are at 300 K, without spin–orbit coupling. The plasma frequency is Drude's, unscreened. All electrons are taken to have one mean free path λ, which isn't calculated. Correlations that make electrons heavier are left out."], "caution": "The crystal's structure or ground state is in some doubt; see the notes after the results.", "values": {"plasma_frequency_eV": 6.34, "rms_fermi_velocity_1e5_m_per_s": 8.63, "resistivity_times_mean_free_path_1e-16_ohm_m2": 11.8}, "structure": {"cell": {"a": 3.829}, "sites": [["In", "1a", 0, 0, 0], ["Te", "1b", 0.5, 0.5, 0.5]], "relaxed_in": "r²SCAN+rVV10", "starting_structure": "a calculated one from the Materials Project"}, "ground_state": {"method": "r²SCAN+rVV10", "program": "dft", "energy_above_hull_meV_per_atom": 322, "magnetic_order": "none"}, "notes_on_the_results": {"notes": ["The remaining notes are on the crystal's structure and ground state.", "The crystal lies 322 meV per atom above another structure of this formula, one built by analogy with a form of InSe, in space group R3m."]}, "run_times": {"this_property": ["r²SCAN+rVV10 single point with band energies, 7 runs (2 atoms, 864 k-points): from 4 s (bands at 60 k-points) to 12 s (bands at 819 k-points) on 4 vCPUs (AMD EPYC), summing to 42 s.", "BoltzTraP2, band interpolation and Boltzmann transport, 4 runs (2 atoms, 6 bands): from 14 s (60 irreducible k-points) to 24 s (819 irreducible k-points) on 4 vCPUs (AMD EPYC), summing to 68 s.", "Together these used 7.3 vCPU-minutes."]}}